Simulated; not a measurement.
{"formula": "Sr2ScGaO5", "space_group": "Ima2", "property": "point defect", "of": {"defect": "Ga vacancy"}, "method": {"name": "HSE06 supercell at one k-point, with the atoms held where r²SCAN left them after a search in PBEsol, and corrected for its size", "program": "VASP 6.6.1, with our DFT code for the band gap and the permittivities, and pydefect 0.10.1 for the correction", "known_error": "This sort of defect wasn't checked systematically, but donors' levels deeper than 0.1 eV were 0.3 eV from measured ones on average, and anion vacancies' 0.5 eV; it binds localised holes less deeply than our study in r²SCAN, by up to 2 eV in the widest gaps."}, "notes": ["Charges from +3 to −3 were calculated, in a supercell of 90 atoms whose images lie 11.8 Å apart. There, at one mean-value k-point, away from Γ, VASP relaxed 40 defect structures with PBEsol, and then, with r²SCAN, the best at each charge that the defect held. A relaxation stops, often at its first step in the second functional, once it is predicted to gain under 4 meV more in the first or 8 meV in the second, and that gain is counted. One that runs out of steps may have up to 50 meV left. The size correction (after Kumagai and Oba) uses a static permittivity of 12 to 21 by axis.", "The remaining notes are on the crystal's structure and ground state.", "The gap in r²SCAN is typically 20 to 30% too narrow, by our tests."], "caution": "Some of these results are doubtful; see the notes after them.", "values": {"stable_charges": null, "transition_levels": null}, "structure": {"cell": {"a": 15.112, "b": 5.925, "c": 5.697}, "sites": [["Sr", "8c", 0.1116, 0.0205, 0], ["Sc", "4a", 0, 0, 0.4937], ["Ga", "4b", 0.25, 0.5722, 0.0238], ["O", "4b", 0.25, 0.6592, 0.3447], ["O", "8c", 0.012, 0.7465, 0.2459], ["O", "8c", 0.1441, 0.0663, 0.4721]], "relaxed_in": "r²SCAN", "starting_structure": "a calculated one from the Materials Project"}, "ground_state": {"method": "r²SCAN", "program": "our DFT code", "energy_above_hull_meV_per_atom": 0, "magnetic_order": "none"}, "notes_on_the_results": {"notes": ["VASP then ran HSE06 on eight of the defect's structures and on the perfect cell, with the atoms held. Those are the states that were stable in r²SCAN or might become so, and the hybrid hasn't tested any other charge. The valence-band top is the perfect cell's highest level, moved by r²SCAN's step from its k-point to the true top, and the gap of 4.5 eV is HSE06's by our DFT code.", "Its levels in HSE06 aren't settled, since not every run finished soundly.", "Counting from the valence-band top, the study from r²SCAN's energies, in the same gap, has (+3/+2) at 0.03 eV; (+2/+1) at 0.24 eV; (+1/0) at 0.82 eV; (0/−2) at 1.61 eV; (−2/−3) at 1.91 eV. That study's energy at a charge of −2 isn't plain r²SCAN's, whose self-interaction tends to spread a carrier. The trapped hole's energy is taken from its orbital, as calculated in the same structure without that carrier.", "These further numbers aren't settled. By HSE06's own states, at +3, +2, +1, 0, −1, −2 and −3, (+3/+1) lies 0.33 eV above the valence-band top, (+1/0) lies 0.52 eV above the valence-band top, the metastable (−2/−3) lies 1.59 eV above the valence-band top and (0/−3) lies 1.79 eV above the valence-band top."]}, "run_times": {"this_property": ["Our DFT code, r²SCAN single point (18 atoms, 32 k-points): 11 s on 4 vCPUs (AMD EPYC).", "Our DFT code, HSE06 single point (18 atoms, 32 k-points): 54 s on 16 vCPUs (AMD EPYC).", "Our DFT code, r²SCAN single point with band energies (18 atoms, 75 k-points, bands at 4 k-points): 16 s on 4 vCPUs (AMD EPYC).", "Our DFT code, r²SCAN DFPT Γ-point phonons, permittivity and Born charges with their ground state (18 atoms, 32 k-points, further k-points of its own for the field's response): 6.7 min on 4 vCPUs (AMD EPYC 7R43).", "pydefect, finite-size charge corrections, 56 runs: 2 to 4 s each on 4 vCPUs (AMD EPYC), summing to 2.6 min.", "Its runs, timed or not, include those on the perfect crystal, and the semilocal search for the defect's structures."]}}